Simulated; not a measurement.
{"formula": "C10H12Br6N4O", "space_group": "Fdd2", "property": "orbital make-up of the electronic states", "method": {"name": "r²SCAN+rVV10, with Löwdin's projections of the states", "program": "our DFT code", "known_error": "In our tests on 61 crystals, our DFT code and VASP agreed within 0.05 eV on a centre and 1 point on a share nine times in ten, but another choice of orbitals often changes a share by 10 to 60% of itself, and typically moves a centre by 0.1 eV, or by 0.3 for an early metal's d and 0.7 for a metal's p."}, "notes": ["Our DFT code projects the states on free atoms' orbitals, made orthogonal by Löwdin's method, and our own script averages over energy, so counts and shares are approximate.", "A shell's centre is the mean energy of the middle 80% of its filled states, over all its element's atoms, and its marks are the means around their 10% and 90% points. Its count includes its share of the bonds, so a formally empty shell has one too.", "What a shell has below the lowest energy that is counted, as in the 2s bands of N, O and F, is left out, so its count can be short.", "Energies are from the valence-band top, and states are counted down to −12 eV. A shell may have gaps between its marks, so its centre is a mean and needn't be a level. Weight in a distant band can pull a mark far out, and the centre too.", "The shares of the highest filled and the lowest empty state are means over any states that are degenerate with them. Those within 0.3 eV can differ, since a flatter band nearby can outweigh that state.", "The rest of the states lies in shells that aren't named, such as most elements' outer s, or in no orbital, as between the atoms.", "These states are calculated without spin–orbit coupling, which would split Br 4p.", "The remaining notes are on the crystal's structure and ground state.", "In a crystal of molecules, the gap in r²SCAN+rVV10 was typically 35 to 45% narrower than by G₀W₀ in our tests."], "values": {"filled_shells": {"C 2p": {"electrons_per_atom": 2.6, "centre_eV": -5.08, "lower_mark_eV": -9.8, "upper_mark_eV": -1.1}, "H 1s": {"electrons_per_atom": 0.5, "centre_eV": -6.81, "lower_mark_eV": -9.3, "upper_mark_eV": -3.4}, "O 2p": {"electrons_per_atom": 5.0, "centre_eV": -4.67, "lower_mark_eV": -7.6, "upper_mark_eV": -2.1}, "N 2p": {"electrons_per_atom": 3.7, "centre_eV": -6.04, "lower_mark_eV": -9.7, "upper_mark_eV": -1.1}, "Br 4p": {"electrons_per_atom": 5.2, "centre_eV": -1.32, "lower_mark_eV": -4.5, "upper_mark_eV": -0.2}}, "shares_within_0.3_eV_of_the_valence_band_top_percent": {"Br 4p": 72, "C 2p": 22, "N 2p": 3, "O 2p": 1, "H 1s": 1, "the rest": 2}, "shares_within_0.3_eV_of_the_conduction_band_bottom_percent": {"C 2p": 66, "N 2p": 23, "Br 4p": 3, "the rest": 7}, "shares_of_the_highest_filled_state_percent": {"Br 4p": 67, "C 2p": 28, "N 2p": 3, "the rest": 1}, "shares_of_the_lowest_empty_state_percent": {"C 2p": 64, "N 2p": 26, "Br 4p": 2, "the rest": 7}}, "structure": {"cell": {"a": 12.014, "b": 48.548, "c": 6.177}, "sites": [["C", "16b", 0.0573, 0.077, 0], ["C", "16b", 0.0581, 0.1054, 0.9804], ["C", "16b", 0.0903, 0.3247, 0.9197], ["C", "16b", 0.1099, 0.0612, 0.8431], ["C", "16b", 0.1122, 0.1164, 0.8007], ["H", "16b", 0.0171, 0.0672, 0.1375], ["H", "16b", 0.0525, 0.4912, 0.7487], ["H", "16b", 0.0188, 0.1185, 0.1002], ["H", "16b", 0.048, 0.2768, 0.1627], ["H", "16b", 0.0673, 0.023, 0.9801], ["H", "16b", 0.1062, 0.0212, 0.7211], ["O", "8a", 0, 0, 0.1471], ["N", "16b", 0.0897, 0.3516, 0.8974], ["N", "16b", 0.1203, 0.0317, 0.8643], ["Br", "16b", 0.0154, 0.3039, 0.7038], ["Br", "16b", 0.1223, 0.2249, 0.8002], ["Br", "16b", 0.122, 0.1552, 0.7699]], "relaxed_in": "r²SCAN+rVV10", "starting_structure": "a measured one from the Crystallography Open Database"}, "ground_state": {"method": "r²SCAN+rVV10", "program": "our DFT code", "energy_above_hull_meV_per_atom": 218, "magnetic_order": "none"}, "run_times": {"this_property": ["Our DFT code, r²SCAN+rVV10 single point with density of states (66 atoms, 5×5×5 k-mesh, 10×10×10 k-mesh for the density of states): 22 min on 16 vCPUs (Intel Xeon)."]}}